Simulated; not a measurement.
{"formula": "SmP3O9", "space_group": "C222_1", "property": "electric field gradients and quadrupole couplings", "method": {"name": "r²SCAN", "program": "our DFT code", "known_error": "In our tests on 74 crystals, 83 quadrupole couplings of various elements lay typically 10% from the measured ones, and within 25% four times in five, though small ones can be far off."}, "notes": ["The gradients are for atoms at rest. Vzz is the tensor's principal value of largest size. A coupling is the size of eQVzz/h, for the isotope's tabulated quadrupole moment Q (Stone, IAEA, INDC(NDS)-0833, 2021). A site's number counts its element's sites in the structure's order.", "Any hyperfine field from the 4f moments of Sm is left out.", "The remaining notes are on the crystal's structure and ground state.", "Sm is calculated as trivalent, with its 4f electrons held in the core, so their moment and levels are left out. Its PAW file is pslibrary's, regenerated with an added f projector that was set by agreement with VASP.", "Sm's empty 4f level may really lie below the conduction band, and narrow the gap.", "The gap in r²SCAN is usually too narrow, unless a real 4f level lies inside it."], "caution": "Some of these results are doubtful; see the notes after them.", "values": {"sites": {"Sm": {"Vzz_1e21_V_per_m2": null}, "P1": {"Vzz_1e21_V_per_m2": -4.9, "asymmetry": 0.95}, "P2": {"Vzz_1e21_V_per_m2": -8.05, "asymmetry": 0.6}, "O1": {"Vzz_1e21_V_per_m2": 13.6, "asymmetry": 0.34, "Vzz_axis": "along c", "isotope": "17O", "quadrupole_coupling_size_MHz": 8.45, "highest_NQR_line_MHz": 2.48}, "O2": {"Vzz_1e21_V_per_m2": 8.97, "asymmetry": 0.27, "Vzz_axis": "towards a neighbouring P", "isotope": "17O", "quadrupole_coupling_size_MHz": 5.55, "highest_NQR_line_MHz": 1.64}, "O3": {"Vzz_1e21_V_per_m2": 14.1, "asymmetry": 0.3, "Vzz_axis": "at 19° to its shortest bond (to P)", "isotope": "17O", "quadrupole_coupling_size_MHz": 8.76, "highest_NQR_line_MHz": 2.58}, "O4": {"Vzz_1e21_V_per_m2": 8.87, "asymmetry": 0.33, "Vzz_axis": "towards a neighbouring P", "isotope": "17O", "quadrupole_coupling_size_MHz": 5.49, "highest_NQR_line_MHz": 1.61}, "O5": {"Vzz_1e21_V_per_m2": 8.76, "asymmetry": 0.18, "Vzz_axis": "towards a neighbouring P", "isotope": "17O", "quadrupole_coupling_size_MHz": 5.42, "highest_NQR_line_MHz": 1.62}}}, "structure": {"cell": {"a": 8.483, "b": 11.118, "c": 7.249}, "sites": [["Sm", "4a", 0.1226, 0, 0], ["P", "4a", 0.7491, 0, 0], ["P", "8c", 0.0117, 0.3246, 0.545], ["O", "4b", 0, 0.6243, 0.25], ["O", "8c", 0.0183, 0.1937, 0.9618], ["O", "8c", 0.1379, 0.3906, 0.0462], ["O", "8c", 0.152, 0.0205, 0.3306], ["O", "8c", 0.158, 0.3733, 0.462]], "relaxed_in": "r²SCAN", "starting_structure": "a calculated one from the Materials Project"}, "ground_state": {"method": "r²SCAN", "program": "our DFT code", "energy_above_hull_meV_per_atom": 0, "magnetic_order_without_4f_moments": "none"}, "notes_on_the_results": {"notes": ["In 10²¹ V/m², Vzz comes out as −11.1 (asymmetry 0.97) at Sm. That isn't given as a value, since the 4f electrons are frozen as a round shell, which leaves out their own gradient.", "By Löwdin's projections, O1's p orbital along the axis of Vzz holds 1.49 electrons, and the two across it 1.82 each on average; O2's p orbital along the axis of Vzz holds 1.55 electrons, and the two across it 1.77 each on average; O3's p orbital along the axis of Vzz holds 1.47 electrons, and the two across it 1.81 each on average. These counts move charge from anions to cations, so they compare only between sites with like neighbours, and to about 0.03 electron. In our tests such counts followed large changes of a gradient, but not always those of about 10%.", "Where the asymmetry is near 1, Vzz's sign and axis say little.", "The remaining notes are on the crystal's structure and ground state.", "Learned potentials relaxed some other structures of this formula and put them higher, and DFT didn't calculate them, so one may still be lower."]}, "run_times": {"this_property": ["Our DFT code, r²SCAN single point with electric field gradients (26 atoms, 128 k-points): 12 s on 16 vCPUs (Intel Xeon).", "Our DFT code, r²SCAN single point (26 atoms, 128 k-points): 24 s on 16 vCPUs (Intel Xeon).", "Together these used 9.6 vCPU-minutes."]}}